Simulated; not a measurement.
{"material": "amorphous Ga₆₅Al₂₉Sn₆ oxide", "nominal_atomic_percent": {"Al": 11.46, "Ga": 25.69, "O": 60.47, "Sn": 2.37}, "how_its_cells_were_made": "The learned potential PET-MAD-S 1.6 cooled 6 melts of about 100 atoms (starting temperature 3100 to 3800 K) at 67 to 210 K/ps, with its pressure corrected to DFT's, to 45% of their starting temperature, and then to 300 K in a few ps. VASP, in r²SCAN+rVV10 without spin, then relaxed each glass's atoms and volume at 0 K. Springs kept the hot anions from pairing. So fast a quench leaves more disorder than a real glass has, and the composition may really crystallise or unmix.", "cell": "Number 1 of 6. One cell's values scatter about the glass's.", "atoms_in_the_cell": {"Al": 12, "Ga": 26, "O": 61, "Sn": 2}, "structure": {"method": "A learned potential's quench, last relaxed in r²SCAN+rVV10 by our DFT code.", "cubic_cell_side_angstrom": 10.442, "positions_angstrom": {"Al": [[8.55, 5.59, 7.29], [0.26, 0.02, 8.91], [3.07, 3.05, 8.18], [0.75, 2.33, 10.31], [0.35, 1.44, 5.81], [8.51, 10.18, 0.84], [2.29, 5.36, 6.09], [9.1, 9.31, 5.47], [9.16, 8.34, 8.84], [2.07, 4.64, 0.37], [3.33, 2.23, 5.53], [9.18, 2.39, 7.91]], "Ga": [[4.0, 10.34, 7.96], [1.53, 8.15, 7.01], [2.38, 10.04, 0.82], [5.31, 0.19, 0.27], [6.82, 7.79, 4.07], [10.42, 4.16, 2.27], [1.24, 9.29, 3.97], [6.09, 0.33, 4.32], [4.28, 4.49, 2.74], [8.66, 4.16, 10.1], [10.14, 6.69, 4.59], [5.91, 3.07, 4.83], [2.21, 6.65, 3.01], [7.45, 5.04, 2.48], [7.27, 10.42, 7.16], [4.07, 7.84, 5.53], [0.63, 6.26, 9.13], [5.27, 4.38, 0.15], [6.3, 7.8, 7.78], [7.67, 2.03, 1.99], [6.08, 2.63, 8.4], [5.13, 5.28, 7.28], [0.34, 1.41, 2.88], [6.83, 7.37, 0.61], [4.28, 8.89, 2.38], [8.97, 3.81, 4.92]], "O": [[10.44, 7.66, 10.29], [10.16, 3.05, 3.73], [9.21, 9.99, 9.7], [6.71, 6.73, 2.62], [1.82, 1.61, 4.89], [0.59, 8.91, 8.3], [9.58, 2.35, 9.69], [9.19, 0.86, 2.04], [6.78, 3.58, 9.85], [1.41, 5.33, 1.93], [6.71, 1.86, 3.52], [9.38, 5.67, 2.99], [8.6, 7.91, 4.51], [10.24, 0.1, 4.71], [7.31, 4.28, 4.3], [3.24, 1.48, 7.33], [4.93, 1.29, 5.35], [4.65, 7.04, 8.2], [3.62, 4.06, 1.03], [1.57, 6.34, 7.39], [1.3, 0.64, 10.17], [3.94, 5.99, 5.94], [3.34, 9.44, 9.5], [0.16, 1.15, 7.58], [8.14, 5.9, 0.63], [9.39, 5.41, 5.75], [6.86, 6.06, 7.27], [4.48, 4.06, 8.69], [7.4, 8.0, 9.3], [2.59, 3.71, 6.58], [7.57, 10.36, 5.33], [3.05, 8.52, 4.0], [5.73, 9.62, 7.7], [5.95, 4.06, 1.96], [9.41, 2.54, 6.11], [5.41, 8.72, 0.66], [0.55, 7.74, 2.98], [1.38, 10.38, 2.47], [2.4, 6.12, 9.88], [0.43, 8.32, 5.51], [0.94, 2.69, 1.55], [3.97, 6.27, 3.02], [1.99, 3.28, 9.51], [9.51, 6.72, 8.16], [4.15, 3.46, 4.27], [5.8, 9.26, 3.36], [5.85, 3.54, 6.67], [0.1, 4.81, 10.3], [8.62, 9.13, 7.21], [2.84, 8.19, 1.33], [4.99, 1.25, 9.23], [1.46, 5.89, 4.63], [8.76, 4.12, 8.16], [5.88, 7.92, 5.66], [3.98, 0.23, 1.59], [7.57, 1.59, 7.9], [8.28, 8.55, 1.47], [7.0, 0.71, 0.83], [3.14, 8.99, 6.69], [8.58, 3.6, 1.59], [5.34, 6.22, 0.2]], "Sn": [[3.88, 7.5, 10.02], [9.66, 7.08, 1.52]]}}, "density": {"method": "The volume that VASP's r²SCAN+rVV10 gave after the learned potential's quench.", "known_error": "It was 4% from the measured density (root mean square) in 45 oxide glasses and dense films.", "g_per_cm3": 4.89}, "thermal_conductivity": {"method": "Calculated by the harmonic theory of Allen and Feldman, in r²SCAN+rVV10 without spin, by our plane-wave PAW DFT code. That relaxed the cell's atoms again at its volume, to 0.003 eV/Å, and found its force constants by perturbation theory, at 500 eV and Γ. They were interpolated to 4×4×4 wavevectors, with the long-ranged forces of the Born charges. A mode's diffusivity sums its couplings to the others by the heat flux, and we gave that sum's delta function a Gaussian's standard deviation of 1.2 meV, which is four spacings of the lower half of the modes. The modes have Bose–Einstein statistics, and the structure is frozen at every temperature. Anharmonicity, the long free paths of sound waves, any electrons' heat and a film's interfaces are left out.", "known_error": "It usually reads low, and it failed its check on films. For about 55 bulk oxide glasses at room temperature, it gave a median 0.8 of the measured value, and 0.65 to 1.1 for eight in ten. About a quarter of those were measured as diffusivities, which we multiplied by our own heat capacities. For 19 oxide and nitride films the median was 0.8 too, but that range was 0.5 to 1.6, and it predicted the changes between one laboratory's films no better than assuming none. In–Zn and In–Ga–Zn oxides read 0.45 to 0.75, and no oxide of Hf or Zr could be checked. Other temperatures are nearly unchecked, and the cold values can be much lower still, as Si₃N₄'s was at 100 K.", "at_300_k_w_per_m_k": 1.02, "along_x_y_and_z_at_300_k_w_per_m_k": [1.02, 1.05, 0.994], "by_temperature_w_per_m_k": {"100 K": 0.501, "150 K": 0.705, "200 K": 0.848, "250 K": 0.947, "300 K": 1.02, "400 K": 1.11, "500 K": 1.16, "600 K": 1.19}}, "dielectric_response": {"method": "Perturbation theory in r²SCAN+rVV10 by our DFT code, on a shifted 2×2×2 mesh, with the ions' part from the harmonic modes at Γ. One soft mode can dominate that part in a cell.", "known_error": "These weren't themselves checked against measurements. In 356 oxide cells both constants were a median 2% above those of a method in VASP, whose static constant erred by about 25% against measured oxides. That one was 1.6 to 1.8 times too high for five of nine films with much La or Zr, and only 0.4 to 0.6 of the four highest measured constants, those of Nb₂O₅, SrTa₂O₆, LaLuO₃ and a bismuth borate.", "electronic_dielectric_constant": 3.44, "static_dielectric_constant": 11.3, "mean_born_charges_e": {"Al": 2.87, "Ga": 2.99, "O": -1.96, "Sn": 3.84}}, "notes_on_the_results": {"remarks": ["1 of the 6 melts showed Bragg peaks at first, and ended amorphous only when cooled again, faster."]}, "run_times": ["r²SCAN+rVV10 relaxation, perturbation theory with a field and Allen–Feldman sums in our DFT code (101 atoms): 510 s on 16 vCPUs (AMD EPYC)."]}